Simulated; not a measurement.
{"formula": "YCrSeO6", "space_group": "P-31c", "property": "surface energy and band edges", "of": {"face": "(1 1 -2 4)", "termination": "O (out of YCrSeO2), with O at 0.13 Å, O at 1.42 Å, YCrSeO (out of YCrSeO2) at 1.70 Å and O at 1.86 Å beneath it as cut"}, "method": {"name": "r²SCAN+U (U = 1 eV on Cr) on a slab", "program": "dft"}, "notes": ["The cut isn't flat, but goes round some atoms.", "The cut breaks 10.1 Cr–O (1.97 Å) and 10.1 Se–O (1.80 Å) bonds per nm², for the two new faces together.", "With a U, the d or f electrons at a face may have several states, and no other was sought.", "The slab is bare and stoichiometric. A learned potential (PET-OMat) chose its cut and starting positions, from which r²SCAN+U relaxed it.", "The remaining notes are on the crystal's structure and ground state.", "In our tests on oxides, the gap in r²SCAN with a U missed measured ones by 0.5 eV on average, and was about as often too wide as too narrow.", "r²SCAN+U can choose the wrong magnetic order, or give one to a crystal that really has none."], "caution": "Some of these results are doubtful; see the notes after them.", "structure": {"cell": {"a": 4.969, "c": 9.638}, "sites": [["Y", "2b", 0, 0, 0], ["Cr", "2c", "1/3", "2/3", 0.25], ["Se", "2d", "2/3", "1/3", 0.25], ["O", "12i", 0.0249, 0.3788, 0.6437]], "relaxed_in": "r²SCAN+U (U = 1 eV on Cr)", "starting_structure": "a calculated one from the Open Quantum Materials Database", "slab": {"atoms": 108, "thickness_A": 10.4, "surface_cell": {"a": 8.61, "b": 13.84, "gamma": 90.0}}}, "values": {"surface_energy_J_per_m2": null, "ionisation_energy_eV": null, "electron_affinity_eV": null}, "ground_state": {"method": "r²SCAN+U", "program": "dft", "energy_above_hull_meV_per_atom": 39, "magnetic_order": "antiferromagnetic"}, "notes_on_the_results": {"notes": ["More than 3.5 Å below the face, neighbouring atoms move 0.6 Å against each other as the slab relaxes, so it may no longer be a piece of this crystal. So its figures are unreliable, and none is given as a value."], "on_the_method": {"known_error": "None applies, since it gives no value."}}, "run_times": {"this_property": ["The learned potential PET-OMat, first guess at the structure, which DFT may not use (36 atoms): 10 s on 4 vCPUs (AMD EPYC).", "The learned potential PET-OMat, screening and relaxations of candidate slabs, 4 runs: from 2.9 min (at most 96 atoms, 1 face) to 18 min (at most 200 atoms, 9 faces) on 16 vCPUs, summing to 29 min.", "r²SCAN+U relaxation in a fixed cell, 5 runs (spin-polarised, cell with vacuum): from 55 s (72 atoms, 8 k-points, 5 steps) to 5.1 min (108 atoms, 8 k-points, 6 steps) on 16 vCPUs, summing to 14 min.", "r²SCAN+U single point, 10 runs (spin-polarised): from 17 s (36 atoms, 45 k-points) to 2.6 min (108 atoms, 15 k-points, cell with vacuum) on 16 vCPUs, summing to 13 min.", "r²SCAN+U single point with band energies, 3 runs (spin-polarised): from 12 s (36 atoms, 20 k-points, bands at 1 k-point) to 5.5 min (108 atoms, 15 k-points, bands at 29 k-points, cell with vacuum) on 16 vCPUs, summing to 9.1 min.", "HSE06 single point with band energies (36 atoms, 20 k-points, bands at 3 k-points, spin-polarised): 3.8 min on 16 vCPUs (Intel Xeon).", "HSE06 single point, 2 runs (72 atoms, spin-polarised, cell with vacuum): 9.3 min (6 k-points) and 11 min (8 k-points) on 16 vCPUs (Intel Xeon).", "Together these used 24 vCPU-hours.", "These runs were for 3 cuts of its faces together."]}}